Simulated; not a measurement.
{"formula": "NiIr", "space_group": "R-3m", "property": "orbital make-up of the electronic states", "method": {"name": "r²SCAN, with Löwdin's projections of the states", "program": "our DFT code", "known_error": "In our tests on 61 crystals, our DFT code and VASP agreed within 0.05 eV on a centre and 1 point on a share nine times in ten, but another choice of orbitals often changes a share by 10 to 60% of itself, and typically moves a centre by 0.1 eV, or by 0.3 for an early metal's d and 0.7 for a metal's p."}, "notes": ["Our DFT code projects the states on free atoms' orbitals, made orthogonal by Löwdin's method, and our own script averages over energy, so counts and shares are approximate.", "A shell's centre is the mean energy of the middle 80% of its filled states, over all its element's atoms, and its marks are the means around their 10% and 90% points. Its count includes its share of the bonds, so a formally empty shell has one too.", "Energies are from the Fermi level, and states are counted down to −12 eV. A shell may have gaps between its marks, so its centre is a mean and needn't be a level. Weight in a distant band can pull a mark far out, and the centre too.", "Densities of states are of both spins, and are converged to about 5%, except beside narrow peaks and in dips. Those at the Fermi level are averaged over about 0.1 eV, so beside a steep edge they take in its tail.", "The rest of the states lies in shells that aren't named, such as most elements' outer s, or in no orbital, as between the atoms. Most metals' empty p shells aren't projected on, so their neighbours' counts and shares take in part of that weight.", "These states are calculated without spin–orbit coupling, which would split Ir 5d.", "The remaining notes are on the crystal's structure and ground state.", "r²SCAN can give a metal moments that are too large, or that the real one lacks, and can choose the wrong order."], "structure": {"cell": {"a": 2.655, "c": 24.994}, "sites": [["Ni", "6c", 0, 0, 0.128], ["Ir", "6c", 0, 0, 0.3784]], "relaxed_in": "r²SCAN", "starting_structure": "a calculated one from the Alexandria database"}, "values": {"filled_shells": {"Ni 3d": {"electrons_per_atom": 8.7, "centre_eV": -2.17, "lower_mark_eV": -4.1, "upper_mark_eV": -0.7}, "Ir 5d": {"electrons_per_atom": 7.9, "centre_eV": -3.92, "lower_mark_eV": -6.9, "upper_mark_eV": -0.8}}, "states_at_the_fermi_level_per_eV_per_atom": 1.1, "mean_states_per_eV_per_atom_in_ranges_from_the_fermi_level": {"−1.5 to 0 eV": 1.48, "−0.3 to 0 eV": 1.19, "0 to 0.3 eV": 1.33, "0 to 1.5 eV": 0.81}, "shares_at_the_fermi_level_percent": {"Ni 3d": 53, "Ir 5d": 40, "the rest": 7}, "states_at_the_fermi_level_per_eV_per_atom_of_its_element": {"Ni 3d": 1.17, "Ir 5d": 0.89}}, "ground_state": {"method": "r²SCAN", "program": "our DFT code", "energy_above_hull_meV_per_atom": 90, "magnetic_order": "antiferromagnetic"}, "notes_on_the_results": {"notes": ["Within 1.5 eV of the Fermi level the density of states, per eV and atom and averaged over about 0.1 eV, is highest (2.13) at −1.45 eV. Within 1.5 eV of the Fermi level it is lowest (0.38) at +1.30 eV.", "The remaining notes are on the crystal's structure and ground state.", "The crystal lies 90 meV per atom above another structure of this formula, one from Alexandria in space group I4_1/amd."]}, "run_times": {"this_property": ["Our DFT code, r²SCAN single point with density of states (8 atoms, 15×15×15 k-mesh, 28×28×28 k-mesh for the density of states, spin-polarised): 6.1 min on 16 vCPUs (Intel Xeon)."]}}